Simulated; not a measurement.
{"formula": "CoRh2Zn", "space_group": "Fm-3m", "property": "magnetic ground state among collinear orders", "method": {"name": "r²SCAN", "program": "dft", "known_error": "On metals of V to Ni other than oxides and halides in our tests, it told rightly whether a magnet has a net moment or is an antiferromagnet in 82 of 96, made strong magnets' net moments 14% too large on average, and gave moments to 13 of 22 that have no magnetic order. Its competing phases and elements may have used any of our builds. Put on one zero, their energies agreed within 0.13 meV per atom in nine of ten, but about one magnetic run in fifty ended in another state."}, "notes": ["The moments are spins alone, and a site's is that within a sphere whose radius is about 0.4 of its atom's shortest bond.", "Moments that are too large can reverse the polarisation's sign, as they do in iron.", "r²SCAN puts the magnetic metals Cr, Fe and Co too low in energy beside many of their compounds, so one that has been made can seem unstable, most of all where that element is among its competing phases.", "In our tests r²SCAN made most magnetic metals' net moments too large, a few by over half. A weak moment can be several times too large, and even a large one may not be real."], "caution": "Some of these results are doubtful; see the notes after them.", "values": {"magnetic_order": "ferromagnetic", "kind_of_order_is_decided_in_this_method": true, "net_moment_μB_per_formula_unit": 3.85, "magnetisation_T": 0.85, "site_moments_μB": {"Co": 2.44, "Rh": 0.76}, "spin_polarisation_at_fermi_level_percent": -81, "list_of_orders": [{"order": "parallel spins", "energy_meV_per_magnetic_atom": 0}, {"order": "spins opposed in 1/4 of the Co–Co pairs at 4.21 Å and half at 5.95 Å", "energy_meV_per_magnetic_atom": 129}, {"order": "spins opposed in 2/3 of the Co–Co pairs at 4.21 Å and none at 5.95 Å", "energy_meV_per_magnetic_atom": 200}, {"order": "spins opposed in 2/3 of the Co–Co pairs at 4.21 Å and 1/3 at 5.95 Å", "energy_meV_per_magnetic_atom": 213}]}, "structure": {"cell": {"a": 5.952}, "sites": [["Co", "4a", 0, 0, 0], ["Rh", "8c", 0.25, 0.25, 0.25], ["Zn", "4b", 0.5, 0.5, 0.5]], "relaxed_in": "r²SCAN", "starting_structure": "a calculated one from the Alexandria database"}, "ground_state": {"method": "r²SCAN", "program": "dft", "energy_above_hull_meV_per_atom": 17}, "notes_on_the_results": {"notes": ["By their coarse meshes of k-points, the list's energies can be several meV off.", "The polarisation is averaged over about 0.1 eV, and is negative since it favours the minority spin.", "This is the lowest state found from seven collinear starts. The list's distances and energies, per Co, are from rougher runs with fewer k-points, on the structure relaxed from parallel spins. With the two compared states relaxed and with the full k-points, the best other state of short period (spins opposed in 2/3 of the pairs at 4.21 Å and none at 5.95 Å) lies 198 meV per Co higher. An order that turns over less often, as with two layers up and two down, or unevenly, as with one spin in four, lies closer to parallel spins, at +129 meV per Co in the rougher runs, but isn't counted as the best other state. The list leaves out further states, from +245 up.", "The ground state leaves out spin–orbit coupling, which is strong on Rh, and can change or remove the moments, and with them the order and any gap."]}}